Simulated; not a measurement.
{"formula": "Zr5GaSb2", "space_group": "I4/mcm", "property": "Mössbauer parameters", "of": {"nucleus": "121Sb"}, "method": {"name": "r²SCAN", "program": "dft", "known_error": "In our tests its isomer shifts missed 16 measured ones by 0.5 mm/s on average, and its quadrupole couplings missed 83 measured ones of various elements, three of them Sb's, by 10% in the median."}, "notes": ["The parameters are for atoms at rest. Velocities are for the γ ray of 37.13 keV. The coupling is eQVzz, for the ground level's tabulated quadrupole moment Q of −543 mb (Stone, IAEA, INDC(NDS)-0833, 2021).", "The isomer shift is against InSb, from the density at the nucleus by a straight line that is fitted to the measured shifts of 16 sites. In our tests that line put InSb itself at +0.47 mm/s, and not at zero. How well it ranks similar crystals hasn't been tested.", "Spin–orbit coupling is left out, which can move the gradients at and beside Sb. In our tests it moved some heavy elements' by next to nothing, and Bi's in Bi₂Se₃ by over half.", "Where the asymmetry is near 1, the signs and Vzz's axis say little."], "values": {"sites": {"Sb": {"isomer_shift_mm_per_s": 2.22, "quadrupole_coupling_mm_per_s": -5.4, "Vzz_1e21_V_per_m2": 12.3, "asymmetry": 0.88, "Vzz_axis": "along c"}}}, "structure": {"cell": {"a": 11.115, "c": 5.538}, "sites": [["Zr", "4b", 0, 0.5, 0.25], ["Zr", "16k", 0.0759, 0.213, 0], ["Ga", "4a", 0, 0, 0.25], ["Sb", "8h", 0.1635, 0.6635, 0]], "relaxed_in": "r²SCAN", "starting_structure": "a guess, made by putting other elements into a known structure and scaling its cell"}, "ground_state": {"method": "r²SCAN", "program": "dft", "energy_above_hull_meV_per_atom": 0, "magnetic_order": "none"}, "notes_on_the_results": {"notes": ["By Löwdin's projections, Sb's valence shell holds 1.46 s and 3.72 p electrons, of which the p orbital along the axis of Vzz holds 1.21 electrons, and the two across it 1.26 each on average. These counts move charge from anions to cations, so they compare only between sites with like neighbours, and to about 0.03 electron. In our tests an imbalance of under 0.2 electron followed the gradient poorly. In a few test crystals an s electron was worth about −19 mm/s of shift, and a p electron +1."]}, "run_times": {"this_property": ["r²SCAN single point with electric field gradients, 2 runs (16 atoms): 10 s (320 k-points) and 21 s (648 k-points) on 16 vCPUs (Intel Xeon).", "r²SCAN single point (16 atoms, 320 k-points): 19 s on 16 vCPUs (Intel Xeon).", "Together these used 13 vCPU-minutes."]}}